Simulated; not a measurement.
{"formula": "Zr2CO", "space_group": "C2/c", "property": "surface energy and work function", "of": {"face": "(2 4 -1)", "termination": "Zr2CO, with Zr2CO at 2.32 Å beneath it as cut"}, "method": {"name": "r²SCAN on a slab", "program": "dft", "known_error": "In our r²SCAN tests, work functions were 0.2 eV too low on average and up to 0.7 (37 faces of 16 crystals), and five elements' mean surface energies within 21% of measurement; compounds' are untested."}, "notes": ["The surface stress is rough: in our test on one face of a metal, it went from 0.8 to 1.9 N/m with the mesh and the thickness.", "The cut breaks 9.2 Zr–C (2.28 to 2.32 Å) and 9.2 Zr–O (2.31 to 2.39 Å) bonds per nm², for the two new faces together.", "The slab is bare and stoichiometric. A learned potential (PET-OMat) chose its cut and starting positions, from which r²SCAN relaxed it. A reconstruction may have been missed, and no other thickness was tried."], "values": {"surface_energy_J_per_m2": 1.6, "work_function_eV": 2.29, "tensile_surface_stress_averaged_over_directions_N_per_m": 3.3, "outer_atoms_move_out_from_slab_middle_A": {"Zr": {"least": -0.22, "greatest": -0.04}, "O": 0.03, "C": 0.08}}, "structure": {"cell": {"a": 6.583, "b": 13.122, "c": 5.7, "beta": 124.82}, "sites": [["Zr", "8f", 0.2289, 0.0623, 0.2317], ["Zr", "8f", 0.2393, 0.1876, 0.7297], ["C", "4e", 0, 0.1885, 0.25], ["C", "4e", 0, 0.9364, 0.25], ["O", "4e", 0, 0.4363, 0.25], ["O", "4e", 0, 0.6886, 0.25]], "relaxed_in": "r²SCAN", "starting_structure": "a calculated one from the Alexandria database", "slab": {"atoms": 80, "thickness_A": 11.6, "surface_cell": {"a": 9.36, "b": 10.38, "gamma": 63.5}}}, "ground_state": {"method": "r²SCAN", "program": "dft", "energy_above_hull_meV_per_atom": 45, "magnetic_order": "none"}, "notes_on_the_results": {"notes": ["The remaining notes are on the crystal's structure and ground state.", "Another structure of this formula, one built by analogy with a form of Zr₆C₃O₂N, in space group R-3m, lies 18 meV per atom below the crystal."]}, "run_times": {"this_property": ["The learned potential PET-OMat, first guess at the structure, which DFT may not use (16 atoms): 9 s on 4 vCPUs (AMD EPYC).", "The learned potential PET-OMat, screening and relaxations of candidate slabs, 3 runs (at most 112 atoms): from 42 s (1 face) to 2.4 min (15 faces) on 16 vCPUs, summing to 3.8 min.", "r²SCAN relaxation in a fixed cell, 3 runs (cell with vacuum): from 33 s (32 atoms, 49 k-points, 5 steps) to 81 s (80 atoms, 16 k-points, 6 steps) on 16 vCPUs (AMD EPYC), summing to 3.2 min.", "r²SCAN single point, 4 runs: from 22 s (16 atoms, 10×10×10 k-mesh) to 92 s (80 atoms, 36 k-points, cell with vacuum) on 16 vCPUs (AMD EPYC), summing to 3.7 min.", "r²SCAN single point, 2 runs (16 atoms): 84 s (1,040 k-points) and 3.0 min (1,008 k-points) on 4 vCPUs.", "Together these used 3.1 vCPU-hours.", "These runs were for 3 cuts of its faces together."]}}